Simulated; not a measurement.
{"formula": "LiPa2UO8", "space_group": "F222", "property": "relaxed structure and formation energy", "method": {"name": "r²SCAN", "program": "dft", "known_error": "On compounds of Pa to Cm in our tests, with or without rVV10, it missed over 50 measured formation enthalpies by 0.07 to 0.08 eV per atom and 147 volumes by 2.2% on average. Its competing phases and elements may have used any of our builds. Put on one zero, their energies agreed within 0.13 meV per atom in nine of ten, but about one magnetic run in fifty ended in another state."}, "notes": ["A learned potential took the relaxation's first steps, and DFT finished it. No distortion of lower symmetry was looked for, except any that an order of spins or orbitals brings, so the crystal may be unstable against one.", "The values with spin–orbit coupling rest on a further run, with no atom moved and the spins started along c. All the others leave it out. With Pa to Cm we haven't tested the coupling's effect on the formation energy against measurement, and it can differ much between functionals and between programs.", "The hull is built from a list of measured and predicted phases of these elements, in the same method. Most of those were relaxed by a learned potential and then loosely by DFT, which in a few left the potential's cell as it was.", "In our tests the cohesive energies of Th to Cm missed by up to 1 eV per atom.", "A label such as Pa1 counts that element's sites, in the structure's order.", "The formation energy is relative to bcc Li, tetragonal Pa, α-U and O₂ molecules.", "Our list of phases has no other structure of this formula, so none was compared.", "Few compounds of Pa have been made, so a missing competing phase is likelier than usual.", "A partly filled 5f shell has several states in r²SCAN, and a calculation can end in one that is up to 0.1 eV per atom above the lowest, with another gap and another ranking of the magnetic orders. An order of the 5f electrons can distort a crystal far more here than it really does: in our tests it strained a cubic one by 3.5%.", "The moments on uranium are the spins alone, without the orbital moment, which opposes the spin and is usually as large or larger. The real moments on uranium, and their order, may be quite different, or they may vanish.", "Protactinium and uranium have no stable isotopes, so this crystal is radioactive.", "Its two gaps alone don't show whether spin–orbit coupling has inverted the bands.", "With spin–orbit coupling a gap in r²SCAN is usually too narrow, unless the bands are inverted, so it needn't be nearer the real one than the gap without.", "r²SCAN can choose the wrong magnetic order, or give one to a crystal that really has none."], "caution": "Some of these results are doubtful; see the notes after them.", "values": {"formation_energy_eV_per_atom": -3.581, "energy_above_hull_meV_per_atom": 12, "cohesive_energy_eV_per_atom": 7.12, "band_gap_eV": 0.93, "gap_is_direct": false, "least_direct_gap_eV": 1.02, "density_g_per_cm3": 9.2, "volume_Å3_per_atom": 12.56, "magnetic_order": "ferromagnetic", "kind_of_order_is_decided_in_this_method": false, "net_moment_μB_per_formula_unit": 1.0, "formation_energy_with_spin_orbit_eV_per_atom": -3.608, "band_gap_with_spin_orbit_eV": 0.67, "dimensions_of_bonding": 3, "is_polar": false, "nearest_neighbours_Å": {"U–O": 2.17, "Pa–O": 2.22, "Li–O": 2.37}, "neighbours": {"Li": "8 O (4 at 2.37 and 4 at 2.38 Å) [LiO₈ cube]", "Pa1": "8 O (4 at 2.23 and 4 at 2.33 Å) [PaO₈ cube]", "Pa2": "8 O (4 at 2.22 and 4 at 2.36 Å) [PaO₈ cube]", "U": "8 O (4 at 2.17 and 4 at 2.40 Å) [UO₈ cube]", "O1": "1 U at 2.17 Å, 2 Pa at 2.33 and 2.36 Å and 1 Li at 2.37 Å", "O2": "2 Pa at 2.22 and 2.23 Å, 1 Li at 2.38 Å and 1 U at 2.40 Å"}, "shortest_distances_of_other_pairs_Å": {"Li–Pa": 3.71, "Pa–U": 3.71, "Li–U": 3.76, "Pa–Pa": 3.76}, "lowest_mixture_of_other_formulas": [{"formula": "LiPa3O8", "space_group": "Pm-3m", "share_of_atoms": 0.667, "formation_energy_eV_per_atom": -3.697, "structure_is_from": "Alexandria"}, {"formula": "U2O5", "space_group": "C2/c", "share_of_atoms": 0.194, "formation_energy_eV_per_atom": -3.525, "structure_is_by_analogy": true}, {"formula": "LiUO3", "space_group": "R3c", "share_of_atoms": 0.139, "formation_energy_eV_per_atom": -3.189, "structure_is_from": "the Materials Project"}], "energy_above_that_mixture_meV_per_atom": 12}, "structure": {"cell": {"a": 7.421, "b": 7.641, "c": 10.633}, "sites": [["Li", "4a", 0, 0, 0], ["Pa", "4b", 0, 0, 0.5], ["Pa", "4c", 0.25, 0.25, 0.25], ["U", "4d", 0.25, 0.25, 0.75], ["O", "16k", 0.0159, 0.2465, 0.6286], ["O", "16k", 0.2379, 0.0144, 0.3716]], "relaxed_in": "r²SCAN", "before_relaxation": {"source": "a calculated one from the Alexandria database", "space_group": "I-4m2", "cell": {"a": 5.33, "c": 10.673}, "sites": [["Li", "2a", 0, 0, 0], ["Pa", "2b", 0, 0, 0.5], ["Pa", "2c", 0, 0.5, 0.25], ["U", "2d", 0, 0.5, 0.75], ["O", "16j", 0.2412, 0.2439, 0.6292]]}}, "notes_on_the_results": {"notes": ["The crystal's relaxation began in space group I-4m2 with 12 atoms in the primitive cell, and didn't keep that symmetry.", "Through its 8 O, Li shares edges with 8 Pa and 4 U. Through its 8 O, each Pa shares edges with 4 Li, 4 Pa and 4 U. Through its 8 O, U shares edges with 4 Li and 8 Pa.", "The magnetic order is undecided, since the lowest states are too close to rank with confidence.", "The starting structure's symmetry leaves electrons in a partly filled degenerate level, so strains that split it were tried too, and led to this state.", "Spin–orbit coupling, which the search of orders leaves out, splits an f shell's levels by itself, so the real crystal may gain nothing by distorting.", "The band gap is indirect, from Γ to the zone-boundary point k = (0, 1, 0). Both edges of the gap belong to the majority spin. The least direct gap within one spin lies at the zone-boundary point k = (0.5, 0.5, 0.5). r²SCAN puts the filled 5f levels of uranium too high and the empty ones too low, so the real gap may be much wider than r²SCAN's, as it was by 1.5 to 2 eV in our tests of three dioxides. Here k is in the reciprocal axes of the conventional cell."]}, "run_times": {"relaxation_and_ground_state": ["The learned potential PET-OMat, first guess at the structure, which DFT may not use (12 atoms): 8 s on 4 vCPUs (AMD EPYC).", "r²SCAN single point, 4 runs (12 atoms, spin-polarised): from 24 s (75 k-points) to 1.8 min (256 k-points, light settings) on 4 vCPUs (Intel Xeon), summing to 4.3 min.", "r²SCAN single point, 3 runs (spin-polarised): from 30 s (24 atoms, 100 k-points, light settings) to 88 s (24 atoms, 128 k-points, light settings) on 16 vCPUs (Intel Xeon), summing to 2.9 min.", "r²SCAN relaxation, 4 runs (spin-polarised): from 66 s (12 atoms, 245 k-points, 6 steps) to 7.0 min (24 atoms, 60 k-points, 12 steps) on 16 vCPUs (Intel Xeon), summing to 16 min.", "r²SCAN single point, 5 runs (12 atoms): from 18 s (200 k-points, light settings) to 60 s (245 k-points, spin-polarised) on 4 vCPUs (Intel Xeon), summing to 2.8 min.", "r²SCAN single point, 7 runs (24 atoms, spin-polarised): from 15 s (64 k-points, light settings) to 58 s (128 k-points, light settings) on 16 vCPUs (Intel Xeon), summing to 3.7 min.", "r²SCAN single point with band energies, 2 runs (12 atoms, 245 k-points, spin-polarised): 15 s (bands at 137 k-points) and 22 s (bands at 47 k-points) on 16 vCPUs.", "r²SCAN single point with band energies (12 atoms, 75 k-points, bands at 15 k-points, spin-polarised): 25 s on 4 vCPUs (Intel Xeon).", "r²SCAN+SOC single point with band energies, 2 runs (12 atoms, 75 k-points): 16 s (bands at 15 k-points) and 32 s (with a search for the band edges over many further k-points) on 16 vCPUs (Intel Xeon).", "Together these used 6.8 vCPU-hours."]}}